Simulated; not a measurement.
{"formula": "ZrGeTe3", "space_group": "Pnma", "property": "refractive index and optical absorption", "method": {"name": "r²SCAN with spin–orbit coupling, by independent particles, with the shift that would give HSE06's gap without the coupling, and without excitons, local fields or phonons", "program": "dft"}, "notes": ["Optical spectrum by independent particles, in the DFT code with r²SCAN and spin–orbit coupling, on the structure that r²SCAN+rVV10 relaxed, without excitons, local fields or phonons. Each transition is smeared by 0.1 eV, which limits how well an onset is placed.", "The remaining notes are on the crystal's structure and ground state.", "The ground state's band edges weren't searched for again with spin–orbit coupling, so its gap with that may be too wide. The ground state's two gaps alone don't show whether spin–orbit coupling has inverted the bands.", "With spin–orbit coupling a gap in r²SCAN+rVV10 is usually too narrow, unless the bands are inverted, so it needn't be nearer the real one than the gap without."], "caution": "Some of these results are doubtful; see the notes after them.", "structure": {"cell": {"a": 10.487, "b": 4.021, "c": 15.074}, "sites": [["Zr", "4c", 0.1566, 0.25, 0.0412], ["Ge", "4c", 0.0692, 0.25, 0.6393], ["Te", "4c", 0.0077, 0.25, 0.8802], ["Te", "4c", 0.1697, 0.25, 0.4696], ["Te", "4c", 0.2842, 0.25, 0.2113]], "relaxed_in": "r²SCAN+rVV10", "starting_structure": "a calculated one from the Alexandria database"}, "values": {"refractive_index_at_589_nm": null, "onset_of_direct_absorption_at_1_per_μm_eV": null}, "ground_state": {"method": "r²SCAN+rVV10", "program": "dft", "energy_above_hull_meV_per_atom": 57, "magnetic_order": "none"}, "notes_on_the_results": {"notes": ["Since the unshifted direct gap with the coupling is so narrow, none of the figures in these notes is given as a value.", "Every transition is moved up by 0.23 eV, which without the coupling would make the least direct gap 0.41 eV, as in HSE06. The coupling narrows r²SCAN's least direct gap by 0.10 eV, to 0.08 eV, which the shift makes 0.31 eV. It narrows r²SCAN's band gap by 0.10 eV, and the same change turns the 0.41 eV in HSE06 into 0.30 eV.", "Averaged over polarisations, absorption reaches 1 per μm (10⁴ cm⁻¹) at 0.31 eV, which is 0.01 eV above the band gap of 0.30 eV, and 10 per μm at 1.26 eV. At 589 nm (2.10 eV) it is 34 per μm.", "The polarisations' onsets lie close together: their spread, from where one reaches 1 per μm to where all do, is 0.07 eV.", "Up to 7 eV, the mean ε₂, smoothed by 0.1 eV, has peaks of 7.2 at 0.6 eV, 12 at 2.2 eV and 14 at 4.5 eV.", "With the ions held, the mean permittivity is 18.78 in the static limit, for a long-wave index of 4.33 and a birefringence of 0.857. At 589 nm the mean refractive index is 3.83 (4.20 along a, 3.19 along b and 4.09 along c), with a birefringence of 1.005. That photon's energy lies above the direct gap, so the index there is the real part of a complex one, and can change fast with the wavelength. The mean index doesn't rise from 656 nm to 486, where it is 4.00 and 3.16, so it has no Abbe number.", "Sunlight (AM1.5G) offers 69.0 mA/cm² above the band gap of 0.30 eV, of which a film 500 nm thick on a mirror, with no reflection at its front, absorbs 68.5. With only the radiative loss of a perfect absorber with that gap, the film's efficiency would be 5.1%.", "Without the coupling, by the same functional and shift, absorption would reach 1 per μm at 0.43 eV, which is 0.02 eV above its band gap of 0.41 eV; the spread between polarisations would be 0.16 eV; at 589 nm the absorption would be 32 per μm and the index 3.98; the film's efficiency would be 9.8%.", "Local fields would lower the index and the absorption most for light polarised perpendicular to its chains. The shift exceeds the unshifted direct gap with the coupling, so the strength of the absorption near the edge is uncertain. With the coupling the unshifted direct gap is under 0.15 eV. In this sum one k-point at so narrow a gap stands for its whole cell of the mesh, or is missed, so the absorption near the edge and the permittivity can be out several times over.", "The remaining notes are on the crystal's structure and ground state.", "In r²SCAN+rVV10, a gap as narrow as this crystal's is often half the real one, or less."], "on_the_method": {"known_error": "Our tests don't cover a spectrum that fails its checks."}}, "run_times": {"this_property": ["r²SCAN single point, 2 runs (20 atoms): 11 s (16 k-points) and 55 s (60 k-points) on 4 vCPUs (Intel Xeon).", "r²SCAN single point with band energies, 3 runs (20 atoms, 32 k-points): from 13 s (bands at 10 k-points) to 25 s (bands at 64 k-points) on 16 vCPUs (AMD EPYC), summing to 58 s.", "HSE06 single point with band energies, 2 runs (20 atoms, 24 k-points): 54 s (bands at 6 k-points) and 2.2 min (bands at 4 k-points) on 32 vCPUs.", "r²SCAN+SOC single point with band energies (20 atoms, 32 k-points, with a search for the band edges over many further k-points): 58 s on 16 vCPUs (AMD EPYC).", "r²SCAN+SOC ground state and band symmetries (20 atoms, 48 k-points): 8.7 min on 16 vCPUs (AMD EPYC).", "r²SCAN+SOC single point with independent-particle optics (20 atoms, 72 k-points, 576-point k-mesh for the optics, 556 bands): 15 min on 16 vCPUs (AMD EPYC).", "r²SCAN single point with independent-particle optics (20 atoms, 72 k-points, 576-point k-mesh for the optics, 278 bands): 97 s on 16 vCPUs (AMD EPYC).", "r²SCAN single point with independent-particle optics (20 atoms, 60 k-points, 30-point k-mesh for the optics, 278 bands, k·p interpolation between the k-points): 2.0 min on 4 vCPUs (AMD EPYC).", "Together these used 9.1 vCPU-hours."]}}